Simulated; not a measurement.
{"formula": "Sc8OSe4S3", "space_group": "R-3m", "property": "relaxed structure and formation energy", "method": {"name": "r²SCAN", "program": "dft", "known_error": "On compounds other than oxides and halides in our tests, it missed measured formation enthalpies by 0.06 eV per atom and volumes by 1.6% on average. Its competing phases and elements may have used any of our builds. Put on one zero, their energies agreed within 0.13 meV per atom in nine of ten, but about one magnetic run in fifty ended in another state."}, "notes": ["A learned potential took the relaxation's first steps, and DFT finished it. No distortion of lower symmetry was looked for, except any that an order of spins or orbitals brings, so the crystal may be unstable against one.", "The hull is built from a list of measured and predicted phases of these elements, in the same method. Most of those were relaxed by a learned potential and then loosely by DFT, which in a few left the potential's cell as it was.", "In our tests the cohesive energies of 22 transition metals missed by 0.4 eV per atom on average, and a compound carries its elements' errors in proportion.", "The states at the Fermi level are averaged over about 0.1 eV.", "A label such as Sc1 counts that element's sites, in the structure's order.", "Our list of phases has no other structure of this formula, so none was compared."], "structure": {"cell": {"a": 7.388, "c": 18.443}, "sites": [["Sc", "6c", 0, 0, 0.2607], ["Sc", "18h", 0.1572, 0.8428, 0.069], ["O", "3a", 0, 0, 0], ["Se", "3b", 0, 0, 0.5], ["Se", "9d", 0.5, 0, 0.5], ["S", "9e", 0.5, 0, 0]], "relaxed_in": "r²SCAN", "before_relaxation": {"source": "a calculated one from the Alexandria database", "space_group": "R-3m", "cell": {"a": 7.423, "c": 18.477}, "sites": [["Sc", "6c", 0, 0, 0.2607], ["Sc", "18h", 0.1566, 0.8434, 0.0692], ["O", "3a", 0, 0, 0], ["Se", "3b", 0, 0, 0.5], ["Se", "9d", 0.5, 0, 0.5], ["S", "9e", 0.5, 0, 0]]}}, "values": {"formation_energy_eV_per_atom": -2.023, "energy_above_hull_meV_per_atom": 121, "cohesive_energy_eV_per_atom": 5.4, "band_gap_eV": 0.0, "states_at_fermi_level_per_eV_per_atom": 0.37, "unenhanced_sommerfeld_coefficient_mJ_per_K2_per_mol_of_atoms": 0.87, "density_g_per_cm3": 4.5, "volume_Å3_per_atom": 18.16, "magnetic_order": "none", "dimensions_of_bonding": 3, "is_polar": false, "nearest_neighbours_Å": {"Sc–O": 2.38, "Sc–S": 2.52, "Sc–Se": 2.75}, "neighbours": {"Sc1": "3 S at 2.52 Å and 3 Se at 2.75 Å [ScS₃Se₃ octahedron, angles 84 to 94°]", "Sc2": "1 O at 2.38 Å, 2 S at 2.54 Å, 3 Se (2 at 2.75 and 1 at 2.89 Å) and 2 Sc at 3.24 Å [ScOS₂Se₃ octahedron, angles 82 to 97°]", "O": "6 Sc at 2.38 Å", "Se1": "6 Sc at 2.89 Å", "Se2": "6 Sc at 2.75 Å", "S": "6 Sc (2 at 2.52 and 4 at 2.54 Å)"}, "lowest_mixture_of_other_formulas": [{"formula": "Sc2SeS", "space_group": "P6_3/mmc", "share_of_atoms": 0.75, "formation_energy_eV_per_atom": -2.017, "structure_is_by_analogy": true}, {"formula": "ScSe", "space_group": "P6_3/mmc", "share_of_atoms": 0.125, "formation_energy_eV_per_atom": -1.836, "structure_is_by_analogy": true}, {"formula": "Sc2O3", "space_group": "Ia-3", "share_of_atoms": 0.104, "formation_energy_eV_per_atom": -3.857, "structure_is_from": "the Materials Project"}, {"formula": "Sc", "share_of_atoms": 0.021}], "energy_above_that_mixture_meV_per_atom": 121}, "notes_on_the_results": {"notes": ["Through its 3 Se and 3 S, Sc1 shares edges with 12 Sc, and corners with 6 Sc (Sc–S/Se–Sc 180°). Through its 1 O, 3 Se and 2 S, Sc2 shares edges with 12 Sc, and corners with 6 Sc (Sc–O/S/Se–Sc 180°).", "The formation energy is relative to hcp Sc (ferromagnetic in r²SCAN, unlike the real metal; the moments lower that metal by about 40 meV per Sc atom), O₂ molecules, trigonal Se and orthorhombic S₈.", "The ScSe in the mixture lies 33 meV per atom below a measured form, which is in space group Fm-3m (COD 1537916).", "No lower state came from starting with parallel or opposed spins."]}, "run_times": {"relaxation_and_ground_state": ["The learned potential PET-MAD, first guess at the structure, which DFT may not use (16 atoms): 11 s on 4 vCPUs (AMD EPYC).", "r²SCAN single point, 7 runs (16 atoms): from 13 s (5×5×5 k-mesh, light settings) to 47 s (5×5×5 k-mesh, spin-polarised, light settings) on 4 vCPUs (Intel Xeon), summing to 3.3 min.", "r²SCAN single point, 5 runs: from 15 s (16 atoms, 9×9×9 k-mesh) to 29 s (32 atoms, 64 k-points, spin-polarised, light settings) on 16 vCPUs (Intel Xeon), summing to 1.8 min.", "r²SCAN relaxation (16 atoms, 5×5×5 k-mesh, 6 steps): 16 s on 16 vCPUs (Intel Xeon).", "r²SCAN single point with band energies (16 atoms, 196 k-points, bands at 101 k-points): 22 s on 16 vCPUs (Intel Xeon).", "Together these used 53 vCPU-minutes."]}}